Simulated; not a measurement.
{"formula": "La2RhIn6Sn2", "space_group": "P4/mmm", "property": "Mössbauer parameters", "of": {"nucleus": "119Sn"}, "method": {"name": "r²SCAN", "program": "dft", "known_error": "In our tests its isomer shifts missed 27 measured ones by 0.12 mm/s on average, and its splittings were typically a quarter off, and too large for tin(II)."}, "notes": ["The parameters are for atoms at rest. Velocities are for the γ ray of 23.87 keV. The splitting has the sign of eQVzz, for the excited level's tabulated quadrupole moment Q of −132 mb (Stone, IAEA, INDC(NDS)-0833, 2021).", "The isomer shift is against CaSnO₃ or SnO₂, from the density at the nucleus by a straight line that is fitted to the measured shifts of 27 sites. How well it ranks similar crystals hasn't been tested.", "Spin–orbit coupling is left out, which can move the gradients at and beside In and Sn. In our tests it moved some heavy elements' by next to nothing, and Bi's in Bi₂Se₃ by over half."], "values": {"sites": {"Sn": {"isomer_shift_mm_per_s": 2.27, "quadrupole_splitting_mm_per_s": -1.49, "Vzz_1e21_V_per_m2": 18.0, "asymmetry": 0, "Vzz_axis": "along c"}}}, "structure": {"cell": {"a": 4.717, "c": 12.569}, "sites": [["La", "2g", 0, 0, 0.305], ["Rh", "1a", 0, 0, 0], ["In", "2e", 0, 0.5, 0.5], ["In", "4i", 0, 0.5, 0.1164], ["Sn", "2h", 0.5, 0.5, 0.3047]], "relaxed_in": "r²SCAN", "starting_structure": "a calculated one, made by putting other elements into a structure from the Materials Project or the Crystallography Open Database and relaxing it with the learned potential PET-OMat"}, "ground_state": {"method": "r²SCAN", "program": "dft", "energy_above_hull_meV_per_atom": 2, "magnetic_order": "none"}, "notes_on_the_results": {"notes": ["By Löwdin's projections, Sn's valence shell holds 1.39 s and 2.57 p electrons, of which the p orbital along the axis of Vzz holds 0.74 electrons, and the two across it 0.92 each on average. These counts move charge from anions to cations, so they compare only between sites with like neighbours, and to about 0.03 electron. In our tests an imbalance of under 0.2 electron followed the gradient poorly. In a few test crystals an s electron was worth about +3.6 mm/s of shift, and a p electron −0.4."]}, "run_times": {"this_property": ["r²SCAN single point with electric field gradients (11 atoms, 726 k-points): 12 s on 16 vCPUs (AMD EPYC).", "r²SCAN single point with electric field gradients (11 atoms, 324 k-points): 24 s on 4 vCPUs (AMD EPYC).", "r²SCAN single point (11 atoms, 324 k-points): 29 s on 4 vCPUs (AMD EPYC).", "Together these used 6.7 vCPU-minutes."]}}